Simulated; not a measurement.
{"material": "amorphous B₀.₈Sn₀.₂O₁.₆ on 4H-SiC", "family": "amorphous insulators on GaN and silicon carbide", "design": {"channel": "4H-SiC", "host": "B", "guest": "Sn", "share": 0.2, "nitrogen": 0}, "what": "one periodic stack of amorphous B₀.₈Sn₀.₂O₁.₆ and 4H-SiC(0001), with two interfaces", "formula": "Sn9B36C120H24O84Si120", "method": "Quenched from the melt with the learned potential PET-MAD, and partly relaxed in r²SCAN with the channel's inner planes held. The barriers use this stack's line-up, HSE06 edges for the channel, and dielectric-dependent PBE0 edges for the vibrating glass. The channel is two mirrored halves, whose backs are capped with hydrogen and face each other across a gap.", "check_against_measurements": {"summary": "Barriers for holes were compared with 18 photoemission values from three groups, mostly of simple oxides on GaN. A change of insulator within one group's values was 0.63 eV off, against 1.03 eV for predicting no change, but among the metal oxides alone it was hardly better than predicting no change. Barriers for electrons failed the same check (1.6 eV off, no better than no change), and oxynitrides, the interface's own dipole and the other properties are unchecked.", "properties": {"barrier for holes": {"bar": "missed, with an error in a change of 0.63 eV, where 0.5 was allowed and predicting no change gives 1.03", "least_change_taken_as_resolved": "0.65 eV"}}, "failed": {"barrier for electrons": "an error in a change of 1.63 eV, against a bar of 0.50 and 1.60 for predicting no change"}}, "known_limit": "Against 12 measured cases on GaN and SiC, ten of this method's conduction edges were within about 0.8 eV, as often high as low. MgO's was about 3 eV too low, and that of an oxide of Al and Ti 1.5 eV too high. So a change in the barrier for electrons between insulators was no better than predicting none.", "caveats": ["By our own rule, a cell is partly crystallised if its cations' strongest Bragg peak is over half a perfect crystal's. Glassy ones have 0.15 to 0.4 of it, and some lie between.", "The hybrid's gaps of these glasses can miss those of real films by about 2 eV either way. Silica's is 9.9 eV against a measured 8.9 (Afanas'ev and Stesmans, 2000), and MgO's barriers on GaN are 2.3 eV for holes and 0.1 for electrons, against a measured 1.2 and 2.8 (Supardan and colleagues, 2019)."], "quench_ps": 14.1, "partly_crystallised": false, "strongest_bragg_peak_of_the_cations": 0.228, "barriers_ev": {"electrons": 0.505, "holes": 3.332}, "r2scan_gap_at_one_k_point_ev": 2.259, "largest_force_left_ev_angstrom": 0.153, "structure_from_learned_potential": {"lattice_angstrom": [[9.228, 5.328, 0.0], [-9.228, 5.328, 0.0], [0.0, 0.0, 46.522]], "sites_fractional": [["Si", 0.9984, 0.5026, 0.5895], ["Si", 0.1667, 0.8338, 0.5885], ["Si", 0.9965, 0.9937, 0.5888], ["Si", 0.1642, 0.3324, 0.5895], ["Si", 0.3299, 0.6639, 0.5899], ["Si", 0.3294, 0.1669, 0.5878], ["Si", 0.5007, 0.502, 0.5885], ["Si", 0.6654, 0.8367, 0.5897], ["Si", 0.4977, 0.0031, 0.5898], ["Si", 0.6645, 0.3345, 0.5895], ["Si", 0.8351, 0.6708, 0.5874], ["Si", 0.8326, 0.1688, 0.5896], ["C", 0.1663, 0.6666, 0.5754], ["C", 0.3321, 0.0012, 0.5751], ["C", 0.1614, 0.1647, 0.5759], ["C", 0.3319, 0.4993, 0.5758], ["C", 0.4969, 0.8336, 0.5769], ["C", 0.4986, 0.3342, 0.5752], ["C", 0.6661, 0.6699, 0.5756], ["C", 0.8327, 0.0013, 0.576], ["C", 0.6662, 0.1679, 0.5758], ["C", 0.831, 0.5005, 0.5759], ["C", 0.0017, 0.8337, 0.574], ["C", 0.9991, 0.335, 0.5762], ["Si", 0.1667, 0.6665, 0.5351], ["Si", 0.3332, 0.0001, 0.5349], ["Si", 0.1654, 0.1661, 0.5351], ["Si", 0.3328, 0.4999, 0.5351], ["Si", 0.4992, 0.8333, 0.5356], ["Si", 0.5, 0.3335, 0.5349], ["Si", 0.6664, 0.6674, 0.535], ["Si", 0.8331, 0.0002, 0.5353], ["Si", 0.6666, 0.1669, 0.5353], ["Si", 0.8329, 0.4998, 0.5351], ["Si", 0.0007, 0.8336, 0.5343], ["Si", 0.9998, 0.3337, 0.5353], ["C", 0.1667, 0.5, 0.5215], ["C", 0.3333, 0.8333, 0.5215], ["C", 0.1667, 1.0, 0.5215], ["C", 0.3333, 0.3333, 0.5215], ["C", 0.5, 0.6667, 0.5215], ["C", 0.5, 0.1667, 0.5215], ["C", 0.6667, 0.5, 0.5215], ["C", 0.8333, 0.8333, 0.5215], ["C", 0.6667, 1.0, 0.5215], ["C", 0.8333, 0.3333, 0.5215], ["C", 0.0, 0.6667, 0.5215], ["C", 0.0, 0.1667, 0.5215], ["Si", 0.1667, 0.5, 0.4808], ["Si", 0.3333, 0.8333, 0.4808], ["Si", 0.1667, 1.0, 0.4808], ["Si", 0.3333, 0.3333, 0.4808], ["Si", 0.5, 0.6667, 0.4808], ["Si", 0.5, 0.1667, 0.4808], ["Si", 0.6667, 0.5, 0.4808], ["Si", 0.8333, 0.8333, 0.4808], ["Si", 0.6667, 1.0, 0.4808], ["Si", 0.8333, 0.3333, 0.4808], ["Si", 0.0, 0.6667, 0.4808], ["Si", 0.0, 0.1667, 0.4808], ["C", 0.1667, 0.6667, 0.4673], ["C", 0.3333, 0.0, 0.4673], ["C", 0.1667, 0.1667, 0.4673], ["C", 0.3333, 0.5, 0.4673], ["C", 0.5, 0.8333, 0.4673], ["C", 0.5, 0.3333, 0.4673], ["C", 0.6667, 0.6667, 0.4673], ["C", 0.8333, 0.0, 0.4673], ["C", 0.6667, 0.1667, 0.4673], ["C", 0.8333, 0.5, 0.4673], ["C", 0.0, 0.8333, 0.4673], ["C", 0.0, 0.3333, 0.4673], ["Si", 0.1667, 0.6667, 0.4267], ["Si", 0.3333, 0.0, 0.4267], ["Si", 0.1667, 0.1667, 0.4267], ["Si", 0.3333, 0.5, 0.4267], ["Si", 0.5, 0.8333, 0.4267], ["Si", 0.5, 0.3333, 0.4267], ["Si", 0.6667, 0.6667, 0.4267], ["Si", 0.8333, 0.0, 0.4267], ["Si", 0.6667, 0.1667, 0.4267], ["Si", 0.8333, 0.5, 0.4267], ["Si", 0.0, 0.8333, 0.4267], ["Si", 0.0, 0.3333, 0.4267], ["C", 1.0, 0.5, 0.4133], ["C", 0.1667, 0.8333, 0.4133], ["C", 0.0, 0.0, 0.4133], ["C", 0.1667, 0.3333, 0.4133], ["C", 0.3333, 0.6667, 0.4133], ["C", 0.3333, 0.1667, 0.4133], ["C", 0.5, 0.5, 0.4133], ["C", 0.6667, 0.8333, 0.4133], ["C", 0.5, 1.0, 0.4133], ["C", 0.6667, 0.3333, 0.4133], ["C", 0.8333, 0.6667, 0.4133], ["C", 0.8333, 0.1667, 0.4133], ["Si", 1.0, 0.5, 0.3726], ["Si", 0.1667, 0.8333, 0.3726], ["Si", 0.0, 0.0, 0.3726], ["Si", 0.1667, 0.3333, 0.3726], ["Si", 0.3333, 0.6667, 0.3726], ["Si", 0.3333, 0.1667, 0.3726], ["Si", 0.5, 0.5, 0.3726], ["Si", 0.6667, 0.8333, 0.3726], ["Si", 0.5, 1.0, 0.3726], ["Si", 0.6667, 0.3333, 0.3726], ["Si", 0.8333, 0.6667, 0.3726], ["Si", 0.8333, 0.1667, 0.3726], ["C", 0.1667, 0.6667, 0.359], ["C", 0.3333, 0.0, 0.359], ["C", 0.1667, 0.1667, 0.359], ["C", 0.3333, 0.5, 0.359], ["C", 0.5, 0.8333, 0.359], ["C", 0.5, 0.3333, 0.359], ["C", 0.6667, 0.6667, 0.359], ["C", 0.8333, 0.0, 0.359], ["C", 0.6667, 0.1667, 0.359], ["C", 0.8333, 0.5, 0.359], ["C", 0.0, 0.8333, 0.359], ["C", 0.0, 0.3333, 0.359], ["H", 0.1667, 0.6667, 0.336], ["H", 0.3333, 0.0, 0.336], ["H", 0.1667, 0.1667, 0.336], ["H", 0.3333, 0.5, 0.336], ["H", 0.5, 0.8333, 0.336], ["H", 0.5, 0.3333, 0.336], ["H", 0.6667, 0.6667, 0.336], ["H", 0.8333, 0.0, 0.336], ["H", 0.6667, 0.1667, 0.336], ["H", 0.8333, 0.5, 0.336], ["H", 0.0, 0.8333, 0.336], ["H", 0.0, 0.3333, 0.336], ["Si", 0.0036, 0.5068, 0.9999], ["Si", 0.1695, 0.843, 0.9998], ["Si", 0.0001, 0.0081, 0.0002], ["Si", 0.1637, 0.3297, 0.0001], ["Si", 0.3234, 0.6653, 0.9986], ["Si", 0.3322, 0.1642, 0.0], ["Si", 0.5081, 0.5075, 0.998], ["Si", 0.6609, 0.8367, 0.001], ["Si", 0.4998, 0.9971, 0.0021], ["Si", 0.6691, 0.3325, 0.0004], ["Si", 0.8305, 0.67, 0.0], ["Si", 0.8305, 0.1726, 0.001], ["C", 0.1652, 0.6731, 0.0138], ["C", 0.3359, 0.0024, 0.0144], ["C", 0.1683, 0.168, 0.0145], ["C", 0.3337, 0.5009, 0.0108], ["C", 0.4924, 0.828, 0.0144], ["C", 0.5009, 0.3358, 0.0116], ["C", 0.6667, 0.6721, 0.014], ["C", 0.8311, 0.004, 0.0132], ["C", 0.6641, 0.1664, 0.0151], ["C", 0.834, 0.5031, 0.0129], ["C", 0.9991, 0.838, 0.0123], ["C", 0.0004, 0.3374, 0.0135], ["Si", 0.1667, 0.6682, 0.0541], ["Si", 0.3337, 0.0003, 0.0545], ["Si", 0.1671, 0.1669, 0.0544], ["Si", 0.3339, 0.5004, 0.0531], ["Si", 0.4979, 0.8315, 0.0545], ["Si", 0.5, 0.3339, 0.0534], ["Si", 0.6664, 0.6675, 0.0542], ["Si", 0.833, 0.0007, 0.0541], ["Si", 0.6662, 0.1666, 0.0549], ["Si", 0.8337, 0.5006, 0.0538], ["Si", 0.9998, 0.8341, 0.0537], ["Si", 0.0001, 0.3341, 0.0541], ["C", 0.1667, 0.5, 0.0675], ["C", 0.3333, 0.8333, 0.0675], ["C", 0.1667, 1.0, 0.0675], ["C", 0.3333, 0.3333, 0.0675], ["C", 0.5, 0.6667, 0.0675], ["C", 0.5, 0.1667, 0.0675], ["C", 0.6667, 0.5, 0.0675], ["C", 0.8333, 0.8333, 0.0675], ["C", 0.6667, 1.0, 0.0675], ["C", 0.8333, 0.3333, 0.0675], ["C", 0.0, 0.6667, 0.0675], ["C", 0.0, 0.1667, 0.0675], ["Si", 0.1667, 0.5, 0.1082], ["Si", 0.3333, 0.8333, 0.1082], ["Si", 0.1667, 1.0, 0.1082], ["Si", 0.3333, 0.3333, 0.1082], ["Si", 0.5, 0.6667, 0.1082], ["Si", 0.5, 0.1667, 0.1082], ["Si", 0.6667, 0.5, 0.1082], ["Si", 0.8333, 0.8333, 0.1082], ["Si", 0.6667, 1.0, 0.1082], ["Si", 0.8333, 0.3333, 0.1082], ["Si", 0.0, 0.6667, 0.1082], ["Si", 0.0, 0.1667, 0.1082], ["C", 0.1667, 0.6667, 0.1218], ["C", 0.3333, 0.0, 0.1218], ["C", 0.1667, 0.1667, 0.1218], ["C", 0.3333, 0.5, 0.1218], ["C", 0.5, 0.8333, 0.1218], ["C", 0.5, 0.3333, 0.1218], ["C", 0.6667, 0.6667, 0.1218], ["C", 0.8333, 0.0, 0.1218], ["C", 0.6667, 0.1667, 0.1218], ["C", 0.8333, 0.5, 0.1218], ["C", 0.0, 0.8333, 0.1218], ["C", 0.0, 0.3333, 0.1218], ["Si", 0.1667, 0.6667, 0.1624], ["Si", 0.3333, 0.0, 0.1624], ["Si", 0.1667, 0.1667, 0.1624], ["Si", 0.3333, 0.5, 0.1624], ["Si", 0.5, 0.8333, 0.1624], ["Si", 0.5, 0.3333, 0.1624], ["Si", 0.6667, 0.6667, 0.1624], ["Si", 0.8333, 0.0, 0.1624], ["Si", 0.6667, 0.1667, 0.1624], ["Si", 0.8333, 0.5, 0.1624], ["Si", 0.0, 0.8333, 0.1624], ["Si", 0.0, 0.3333, 0.1624], ["C", 1.0, 0.5, 0.1758], ["C", 0.1667, 0.8333, 0.1758], ["C", 0.0, 0.0, 0.1758], ["C", 0.1667, 0.3333, 0.1758], ["C", 0.3333, 0.6667, 0.1758], ["C", 0.3333, 0.1667, 0.1758], ["C", 0.5, 0.5, 0.1758], ["C", 0.6667, 0.8333, 0.1758], ["C", 0.5, 1.0, 0.1758], ["C", 0.6667, 0.3333, 0.1758], ["C", 0.8333, 0.6667, 0.1758], ["C", 0.8333, 0.1667, 0.1758], ["Si", 1.0, 0.5, 0.2165], ["Si", 0.1667, 0.8333, 0.2165], ["Si", 0.0, 0.0, 0.2165], ["Si", 0.1667, 0.3333, 0.2165], ["Si", 0.3333, 0.6667, 0.2165], ["Si", 0.3333, 0.1667, 0.2165], ["Si", 0.5, 0.5, 0.2165], ["Si", 0.6667, 0.8333, 0.2165], ["Si", 0.5, 1.0, 0.2165], ["Si", 0.6667, 0.3333, 0.2165], ["Si", 0.8333, 0.6667, 0.2165], ["Si", 0.8333, 0.1667, 0.2165], ["C", 0.1667, 0.6667, 0.23], ["C", 0.3333, 0.0, 0.23], ["C", 0.1667, 0.1667, 0.23], ["C", 0.3333, 0.5, 0.23], ["C", 0.5, 0.8333, 0.23], ["C", 0.5, 0.3333, 0.23], ["C", 0.6667, 0.6667, 0.23], ["C", 0.8333, 0.0, 0.23], ["C", 0.6667, 0.1667, 0.23], ["C", 0.8333, 0.5, 0.23], ["C", 0.0, 0.8333, 0.23], ["C", 0.0, 0.3333, 0.23], ["H", 0.1667, 0.6667, 0.253], ["H", 0.3333, 0.0, 0.253], ["H", 0.1667, 0.1667, 0.253], ["H", 0.3333, 0.5, 0.253], ["H", 0.5, 0.8333, 0.253], ["H", 0.5, 0.3333, 0.253], ["H", 0.6667, 0.6667, 0.253], ["H", 0.8333, 0.0, 0.253], ["H", 0.6667, 0.1667, 0.253], ["H", 0.8333, 0.5, 0.253], ["H", 0.0, 0.8333, 0.253], ["H", 0.0, 0.3333, 0.253], ["B", 0.5497, 0.1737, 0.7072], ["O", 0.0724, 0.4782, 0.6767], ["O", 0.4913, 0.5893, 0.8417], ["B", 0.8937, 0.1636, 0.8458], ["O", 0.5079, 0.1057, 0.6816], ["O", 0.1507, 0.0477, 0.7437], ["O", 0.7215, 0.6601, 0.8231], ["O", 0.4947, 0.0158, 0.6246], ["O", 0.9056, 0.7859, 0.7897], ["Sn", 0.4861, 0.1786, 0.6447], ["O", 0.3105, 0.9323, 0.7843], ["O", 0.8305, 0.8858, 0.7524], ["B", 0.3957, 0.8523, 0.7402], ["B", 0.0443, 0.6063, 0.9009], ["B", 0.7826, 0.5325, 0.7047], ["B", 0.6253, 0.6962, 0.834], ["O", 0.8641, 0.0462, 0.8631], ["O", 0.6572, 0.3332, 0.6247], ["O", 0.6228, 0.0664, 0.8813], ["B", 0.2554, 0.2182, 0.8429], ["B", 0.2265, 0.8636, 0.7024], ["Sn", 0.5688, 0.4285, 0.7519], ["B", 0.1873, 0.4994, 0.6961], ["O", 0.0677, 0.7031, 0.8789], ["O", 0.8189, 0.5642, 0.8662], ["O", 0.6857, 0.3184, 0.9657], ["Sn", 0.338, 0.432, 0.6487], ["O", 0.6843, 0.1902, 0.9251], ["O", 0.1669, 0.8305, 0.6236], ["O", 0.9274, 0.847, 0.9067], ["O", 0.1447, 0.6879, 0.7984], ["O", 0.2685, 0.1131, 0.8291], ["O", 0.6563, 0.769, 0.6722], ["B", 0.6292, 0.0625, 0.9106], ["O", 0.9705, 0.0285, 0.7926], ["O", 0.1652, 0.3305, 0.6248], ["O", 0.3165, 0.647, 0.6257], ["Sn", 0.2896, 0.5112, 0.7588], ["O", 0.149, 0.6374, 0.9213], ["B", 0.757, 0.7268, 0.6768], ["O", 0.7117, 0.8163, 0.885], ["O", 0.6916, 0.3171, 0.876], ["O", 0.981, 0.96, 0.6238], ["O", 0.5121, 0.9824, 0.967], ["O", 0.0551, 0.1745, 0.9223], ["O", 0.9159, 0.4735, 0.9009], ["O", 0.1317, 0.9148, 0.7005], ["B", 0.8084, 0.4509, 0.8815], ["O", 0.3684, 0.2377, 0.7633], ["B", 0.8673, 0.7407, 0.8173], ["B", 0.8574, 0.9753, 0.7294], ["O", 0.01, 0.2389, 0.8296], ["B", 0.6948, 0.1968, 0.8679], ["O", 0.3231, 0.9047, 0.725], ["O", 0.027, 0.5247, 0.9648], ["O", 0.2264, 0.0096, 0.9213], ["O", 0.9696, 0.7707, 0.8387], ["O", 0.629, 0.1492, 0.7265], ["B", 0.8055, 0.1534, 0.6528], ["O", 0.5908, 0.9341, 0.9236], ["O", 0.8481, 0.6951, 0.6221], ["O", 0.7598, 0.4943, 0.7329], ["Sn", 0.398, 0.1351, 0.7976], ["B", 0.5797, 0.9183, 0.9525], ["O", 0.1411, 0.3028, 0.9655], ["O", 0.6744, 0.8447, 0.8372], ["B", 0.2555, 0.7895, 0.7825], ["O", 0.0086, 0.0392, 0.9654], ["O", 0.837, 0.2659, 0.6717], ["O", 0.7852, 0.0496, 0.7245], ["B", 0.24, 0.0046, 0.9499], ["Sn", 0.0041, 0.2255, 0.787], ["B", 0.78, 0.781, 0.9053], ["B", 0.39, 0.2811, 0.7003], ["O", 0.8113, 0.1958, 0.7784], ["O", 0.2887, 0.6574, 0.9635], ["O", 0.9223, 0.4862, 0.8102], ["O", 0.1828, 0.8729, 0.9649], ["O", 0.7356, 0.0165, 0.664], ["O", 0.0961, 0.4538, 0.7826], ["Sn", 0.0902, 0.0436, 0.8984], ["B", 0.0528, 0.5405, 0.7968], ["O", 0.1729, 0.5065, 0.7242], ["O", 0.1917, 0.1916, 0.8695], ["O", 0.7209, 0.6083, 0.6934], ["O", 0.3819, 0.5486, 0.797], ["O", 0.2784, 0.2624, 0.716], ["Sn", 0.7453, 0.2957, 0.8041], ["B", 0.9047, 0.9039, 0.7778], ["O", 0.3179, 0.7405, 0.7607], ["O", 0.8383, 0.1789, 0.6245], ["O", 0.688, 0.6663, 0.9227], ["O", 0.3049, 0.3503, 0.8296], ["B", 0.6529, 0.0326, 0.7295], ["O", 0.4081, 0.3101, 0.6713], ["B", 0.2378, 0.2008, 0.746], ["O", 0.3153, 0.1352, 0.9653], ["B", 0.0671, 0.1723, 0.9508], ["O", 0.5056, 0.5092, 0.6238], ["O", 0.325, 0.172, 0.623], ["O", 0.7957, 0.2167, 0.8464], ["B", 0.7478, 0.9054, 0.8619], ["O", 0.8141, 0.1839, 0.9659], ["O", 0.999, 0.5132, 0.6245], ["B", 0.9539, 0.6819, 0.8612], ["B", 0.0834, 0.9852, 0.7184], ["O", 0.8105, 0.668, 0.9651], ["O", 0.6414, 0.8472, 0.966], ["O", 0.2337, 0.7737, 0.6825], ["B", 0.3894, 0.4934, 0.8226], ["O", 0.8615, 0.4911, 0.6874], ["O", 0.1697, 0.2814, 0.7591], ["O", 0.5489, 0.5332, 0.9634], ["O", 0.6667, 0.8473, 0.6246], ["B", 0.729, 0.2312, 0.9523], ["B", 0.9173, 0.4071, 0.6788], ["B", 0.6826, 0.6228, 0.9501], ["O", 0.5595, 0.1403, 0.8191], ["B", 0.9126, 0.825, 0.6365], ["O", 0.3105, 0.521, 0.6826], ["B", 0.1549, 0.6059, 0.9495], ["B", 0.6869, 0.881, 0.6531], ["O", 0.9636, 0.9943, 0.7104], ["Sn", 0.1607, 0.6695, 0.6464], ["O", 0.8934, 0.811, 0.6654], ["O", 0.5065, 0.2757, 0.7142], ["O", 0.4746, 0.5375, 0.7415], ["O", 0.61, 0.3596, 0.7878], ["O", 0.5394, 0.9013, 0.7381]]}, "structure_after_r2scan": {"lattice_angstrom": [[9.228, 5.328, 0.0], [-9.228, 5.328, 0.0], [0.0, 0.0, 46.522]], "sites_fractional": [["Si", 0.9999, 0.5013, 0.5898], ["Si", 0.1663, 0.8314, 0.5885], ["Si", 0.9984, 0.9925, 0.5886], ["Si", 0.1643, 0.3308, 0.5891], ["Si", 0.332, 0.6636, 0.5894], ["Si", 0.3319, 0.1669, 0.5878], ["Si", 0.5009, 0.5003, 0.5887], ["Si", 0.6665, 0.8346, 0.5899], ["Si", 0.4983, 0.9987, 0.5889], ["Si", 0.666, 0.3326, 0.5893], ["Si", 0.835, 0.6691, 0.5871], ["Si", 0.8333, 0.1669, 0.5894], ["C", 0.1669, 0.6655, 0.5753], ["C", 0.3323, 0.0, 0.5755], ["C", 0.1635, 0.1635, 0.5759], ["C", 0.3324, 0.4978, 0.5757], ["C", 0.4992, 0.8319, 0.5763], ["C", 0.5001, 0.3332, 0.5751], ["C", 0.6662, 0.6679, 0.5757], ["C", 0.834, 0.9999, 0.5763], ["C", 0.6666, 0.1657, 0.5757], ["C", 0.8323, 0.4992, 0.5761], ["C", 0.0022, 0.8322, 0.5738], ["C", 0.9992, 0.3336, 0.5762], ["Si", 0.1665, 0.6662, 0.535], ["Si", 0.3329, 0.9999, 0.5349], ["Si", 0.1658, 0.1658, 0.535], ["Si", 0.333, 0.4996, 0.5351], ["Si", 0.4999, 0.833, 0.5353], ["Si", 0.5002, 0.3333, 0.5348], ["Si", 0.6662, 0.6669, 0.535], ["Si", 0.8333, 0.9999, 0.5353], ["Si", 0.6667, 0.1665, 0.5352], ["Si", 0.8331, 0.4995, 0.5352], ["Si", 0.0008, 0.8333, 0.5342], ["Si", 0.0, 0.3337, 0.5353], ["C", 0.1667, 0.5, 0.5215], ["C", 0.3333, 0.8333, 0.5215], ["C", 0.1667, 1.0, 0.5215], ["C", 0.3333, 0.3333, 0.5215], ["C", 0.5, 0.6667, 0.5215], ["C", 0.5, 0.1667, 0.5215], ["C", 0.6667, 0.5, 0.5215], ["C", 0.8333, 0.8333, 0.5215], ["C", 0.6667, 1.0, 0.5215], ["C", 0.8333, 0.3333, 0.5215], ["C", 0.0, 0.6667, 0.5215], ["C", 0.0, 0.1667, 0.5215], ["Si", 0.1667, 0.5, 0.4808], ["Si", 0.3333, 0.8333, 0.4808], ["Si", 0.1667, 1.0, 0.4808], ["Si", 0.3333, 0.3333, 0.4808], ["Si", 0.5, 0.6667, 0.4808], ["Si", 0.5, 0.1667, 0.4808], ["Si", 0.6667, 0.5, 0.4808], ["Si", 0.8333, 0.8333, 0.4808], ["Si", 0.6667, 1.0, 0.4808], ["Si", 0.8333, 0.3333, 0.4808], ["Si", 0.0, 0.6667, 0.4808], ["Si", 0.0, 0.1667, 0.4808], ["C", 0.1667, 0.6667, 0.4673], ["C", 0.3333, 0.0, 0.4673], ["C", 0.1667, 0.1667, 0.4673], ["C", 0.3333, 0.5, 0.4673], ["C", 0.5, 0.8333, 0.4673], ["C", 0.5, 0.3333, 0.4673], ["C", 0.6667, 0.6667, 0.4673], ["C", 0.8333, 0.0, 0.4673], ["C", 0.6667, 0.1667, 0.4673], ["C", 0.8333, 0.5, 0.4673], ["C", 0.0, 0.8333, 0.4673], ["C", 0.0, 0.3333, 0.4673], ["Si", 0.1667, 0.6667, 0.4267], ["Si", 0.3333, 0.0, 0.4267], ["Si", 0.1667, 0.1667, 0.4267], ["Si", 0.3333, 0.5, 0.4267], ["Si", 0.5, 0.8333, 0.4267], ["Si", 0.5, 0.3333, 0.4267], ["Si", 0.6667, 0.6667, 0.4267], ["Si", 0.8333, 0.0, 0.4267], ["Si", 0.6667, 0.1667, 0.4267], ["Si", 0.8333, 0.5, 0.4267], ["Si", 0.0, 0.8333, 0.4267], ["Si", 0.0, 0.3333, 0.4267], ["C", 1.0, 0.5, 0.4133], ["C", 0.1667, 0.8333, 0.4133], ["C", 0.0, 0.0, 0.4133], ["C", 0.1667, 0.3333, 0.4133], ["C", 0.3333, 0.6667, 0.4133], ["C", 0.3333, 0.1667, 0.4133], ["C", 0.5, 0.5, 0.4133], ["C", 0.6667, 0.8333, 0.4133], ["C", 0.5, 1.0, 0.4133], ["C", 0.6667, 0.3333, 0.4133], ["C", 0.8333, 0.6667, 0.4133], ["C", 0.8333, 0.1667, 0.4133], ["Si", 1.0, 0.5, 0.3726], ["Si", 0.1667, 0.8333, 0.3726], ["Si", 0.0, 0.0, 0.3726], ["Si", 0.1667, 0.3333, 0.3726], ["Si", 0.3333, 0.6667, 0.3726], ["Si", 0.3333, 0.1667, 0.3726], ["Si", 0.5, 0.5, 0.3726], ["Si", 0.6667, 0.8333, 0.3726], ["Si", 0.5, 1.0, 0.3726], ["Si", 0.6667, 0.3333, 0.3726], ["Si", 0.8333, 0.6667, 0.3726], ["Si", 0.8333, 0.1667, 0.3726], ["C", 0.1667, 0.6667, 0.359], ["C", 0.3333, 0.0, 0.359], ["C", 0.1667, 0.1667, 0.359], ["C", 0.3333, 0.5, 0.359], ["C", 0.5, 0.8333, 0.359], ["C", 0.5, 0.3333, 0.359], ["C", 0.6667, 0.6667, 0.359], ["C", 0.8333, 0.0, 0.359], ["C", 0.6667, 0.1667, 0.359], ["C", 0.8333, 0.5, 0.359], ["C", 0.0, 0.8333, 0.359], ["C", 0.0, 0.3333, 0.359], ["H", 0.1667, 0.6667, 0.336], ["H", 0.3333, 0.0, 0.336], ["H", 0.1667, 0.1667, 0.336], ["H", 0.3333, 0.5, 0.336], ["H", 0.5, 0.8333, 0.336], ["H", 0.5, 0.3333, 0.336], ["H", 0.6667, 0.6667, 0.336], ["H", 0.8333, 0.0, 0.336], ["H", 0.6667, 0.1667, 0.336], ["H", 0.8333, 0.5, 0.336], ["H", 0.0, 0.8333, 0.336], ["H", 0.0, 0.3333, 0.336], ["Si", 0.0053, 0.5052, 0.9998], ["Si", 0.17, 0.8398, 0.0003], ["Si", 0.0006, 0.0055, 0.0002], ["Si", 0.1639, 0.3274, 0.9998], ["Si", 0.3261, 0.6637, 0.9996], ["Si", 0.3323, 0.1615, 0.0001], ["Si", 0.5083, 0.5049, 0.9981], ["Si", 0.6619, 0.8343, 0.0015], ["Si", 0.5004, 0.9952, 0.0021], ["Si", 0.6693, 0.3302, 0.9999], ["Si", 0.8311, 0.6678, 0.0001], ["Si", 0.8311, 0.1705, 0.0009], ["C", 0.1663, 0.671, 0.0141], ["C", 0.3367, 0.0005, 0.0146], ["C", 0.1687, 0.1663, 0.0144], ["C", 0.3342, 0.4982, 0.0109], ["C", 0.4939, 0.8271, 0.0148], ["C", 0.5012, 0.3334, 0.0113], ["C", 0.6671, 0.6699, 0.0141], ["C", 0.832, 0.0023, 0.0131], ["C", 0.6647, 0.1649, 0.0149], ["C", 0.8347, 0.5009, 0.0125], ["C", 0.9993, 0.8357, 0.0123], ["C", 0.0011, 0.3356, 0.0133], ["Si", 0.1667, 0.6678, 0.0542], ["Si", 0.3341, 0.9999, 0.0545], ["Si", 0.1672, 0.1666, 0.0543], ["Si", 0.3339, 0.4996, 0.0531], ["Si", 0.498, 0.8314, 0.0547], ["Si", 0.5, 0.3332, 0.0533], ["Si", 0.6664, 0.6672, 0.0542], ["Si", 0.8332, 0.0005, 0.054], ["Si", 0.6661, 0.1663, 0.0547], ["Si", 0.8338, 0.5001, 0.0537], ["Si", 0.9997, 0.8337, 0.0537], ["Si", 0.0001, 0.3338, 0.054], ["C", 0.1667, 0.5, 0.0675], ["C", 0.3333, 0.8333, 0.0675], ["C", 0.1667, 1.0, 0.0675], ["C", 0.3333, 0.3333, 0.0675], ["C", 0.5, 0.6667, 0.0675], ["C", 0.5, 0.1667, 0.0675], ["C", 0.6667, 0.5, 0.0675], ["C", 0.8333, 0.8333, 0.0675], ["C", 0.6667, 1.0, 0.0675], ["C", 0.8333, 0.3333, 0.0675], ["C", 0.0, 0.6667, 0.0675], ["C", 0.0, 0.1667, 0.0675], ["Si", 0.1667, 0.5, 0.1082], ["Si", 0.3333, 0.8333, 0.1082], ["Si", 0.1667, 1.0, 0.1082], ["Si", 0.3333, 0.3333, 0.1082], ["Si", 0.5, 0.6667, 0.1082], ["Si", 0.5, 0.1667, 0.1082], ["Si", 0.6667, 0.5, 0.1082], ["Si", 0.8333, 0.8333, 0.1082], ["Si", 0.6667, 1.0, 0.1082], ["Si", 0.8333, 0.3333, 0.1082], ["Si", 0.0, 0.6667, 0.1082], ["Si", 0.0, 0.1667, 0.1082], ["C", 0.1667, 0.6667, 0.1218], ["C", 0.3333, 0.0, 0.1218], ["C", 0.1667, 0.1667, 0.1218], ["C", 0.3333, 0.5, 0.1218], ["C", 0.5, 0.8333, 0.1218], ["C", 0.5, 0.3333, 0.1218], ["C", 0.6667, 0.6667, 0.1218], ["C", 0.8333, 0.0, 0.1218], ["C", 0.6667, 0.1667, 0.1218], ["C", 0.8333, 0.5, 0.1218], ["C", 0.0, 0.8333, 0.1218], ["C", 0.0, 0.3333, 0.1218], ["Si", 0.1667, 0.6667, 0.1624], ["Si", 0.3333, 0.0, 0.1624], ["Si", 0.1667, 0.1667, 0.1624], ["Si", 0.3333, 0.5, 0.1624], ["Si", 0.5, 0.8333, 0.1624], ["Si", 0.5, 0.3333, 0.1624], ["Si", 0.6667, 0.6667, 0.1624], ["Si", 0.8333, 0.0, 0.1624], ["Si", 0.6667, 0.1667, 0.1624], ["Si", 0.8333, 0.5, 0.1624], ["Si", 0.0, 0.8333, 0.1624], ["Si", 0.0, 0.3333, 0.1624], ["C", 1.0, 0.5, 0.1758], ["C", 0.1667, 0.8333, 0.1758], ["C", 0.0, 0.0, 0.1758], ["C", 0.1667, 0.3333, 0.1758], ["C", 0.3333, 0.6667, 0.1758], ["C", 0.3333, 0.1667, 0.1758], ["C", 0.5, 0.5, 0.1758], ["C", 0.6667, 0.8333, 0.1758], ["C", 0.5, 1.0, 0.1758], ["C", 0.6667, 0.3333, 0.1758], ["C", 0.8333, 0.6667, 0.1758], ["C", 0.8333, 0.1667, 0.1758], ["Si", 1.0, 0.5, 0.2165], ["Si", 0.1667, 0.8333, 0.2165], ["Si", 0.0, 0.0, 0.2165], ["Si", 0.1667, 0.3333, 0.2165], ["Si", 0.3333, 0.6667, 0.2165], ["Si", 0.3333, 0.1667, 0.2165], ["Si", 0.5, 0.5, 0.2165], ["Si", 0.6667, 0.8333, 0.2165], ["Si", 0.5, 1.0, 0.2165], ["Si", 0.6667, 0.3333, 0.2165], ["Si", 0.8333, 0.6667, 0.2165], ["Si", 0.8333, 0.1667, 0.2165], ["C", 0.1667, 0.6667, 0.23], ["C", 0.3333, 0.0, 0.23], ["C", 0.1667, 0.1667, 0.23], ["C", 0.3333, 0.5, 0.23], ["C", 0.5, 0.8333, 0.23], ["C", 0.5, 0.3333, 0.23], ["C", 0.6667, 0.6667, 0.23], ["C", 0.8333, 0.0, 0.23], ["C", 0.6667, 0.1667, 0.23], ["C", 0.8333, 0.5, 0.23], ["C", 0.0, 0.8333, 0.23], ["C", 0.0, 0.3333, 0.23], ["H", 0.1667, 0.6667, 0.253], ["H", 0.3333, 0.0, 0.253], ["H", 0.1667, 0.1667, 0.253], ["H", 0.3333, 0.5, 0.253], ["H", 0.5, 0.8333, 0.253], ["H", 0.5, 0.3333, 0.253], ["H", 0.6667, 0.6667, 0.253], ["H", 0.8333, 0.0, 0.253], ["H", 0.6667, 0.1667, 0.253], ["H", 0.8333, 0.5, 0.253], ["H", 0.0, 0.8333, 0.253], ["H", 0.0, 0.3333, 0.253], ["B", 0.583, 0.1557, 0.7064], ["O", 0.1009, 0.4715, 0.6771], ["O", 0.4976, 0.6235, 0.832], ["B", 0.9446, 0.1535, 0.8462], ["O", 0.5408, 0.0929, 0.6805], ["O", 0.1767, 0.0202, 0.7461], ["O", 0.7325, 0.6595, 0.826], ["O", 0.491, 0.0011, 0.624], ["O", 0.9112, 0.7577, 0.7908], ["Sn", 0.5007, 0.1655, 0.6447], ["O", 0.3552, 0.9177, 0.7869], ["O", 0.8506, 0.8628, 0.7527], ["B", 0.4307, 0.8279, 0.7416], ["B", 0.0649, 0.5992, 0.9008], ["B", 0.8202, 0.5321, 0.7063], ["B", 0.6417, 0.7123, 0.8317], ["O", 0.912, 0.0359, 0.8641], ["O", 0.6605, 0.3279, 0.6246], ["O", 0.6697, 0.0578, 0.8813], ["B", 0.3037, 0.2244, 0.847], ["B", 0.2572, 0.8393, 0.7035], ["Sn", 0.5962, 0.4067, 0.7523], ["B", 0.214, 0.4753, 0.6949], ["O", 0.0843, 0.6993, 0.8797], ["O", 0.8374, 0.551, 0.8662], ["O", 0.6841, 0.3126, 0.9649], ["Sn", 0.3355, 0.3685, 0.6465], ["O", 0.6883, 0.1842, 0.9243], ["O", 0.1624, 0.826, 0.6239], ["O", 0.9347, 0.8331, 0.9075], ["O", 0.1792, 0.672, 0.7994], ["O", 0.3026, 0.1311, 0.8265], ["O", 0.7098, 0.7717, 0.6705], ["B", 0.6482, 0.0567, 0.9106], ["O", 0.9886, 0.0042, 0.7932], ["O", 0.162, 0.3214, 0.6244], ["O", 0.3245, 0.6561, 0.6246], ["Sn", 0.3172, 0.4869, 0.7585], ["O", 0.1654, 0.6343, 0.9218], ["B", 0.8101, 0.7319, 0.6772], ["O", 0.7264, 0.8102, 0.8841], ["O", 0.7296, 0.3029, 0.8719], ["O", 0.9912, 0.9595, 0.6237], ["O", 0.5137, 0.9788, 0.9669], ["O", 0.0626, 0.166, 0.9217], ["O", 0.9445, 0.4608, 0.8988], ["O", 0.16, 0.8875, 0.7033], ["B", 0.8366, 0.4377, 0.8798], ["O", 0.3977, 0.2142, 0.7637], ["B", 0.8773, 0.7272, 0.8192], ["B", 0.8854, 0.9535, 0.7297], ["O", 0.062, 0.2268, 0.83], ["B", 0.7388, 0.1832, 0.8667], ["O", 0.3507, 0.87, 0.7262], ["O", 0.0339, 0.5247, 0.9648], ["O", 0.2335, 0.9992, 0.9217], ["O", 0.9833, 0.7616, 0.8397], ["O", 0.6585, 0.1267, 0.7259], ["B", 0.8265, 0.1503, 0.6528], ["O", 0.5954, 0.9274, 0.9239], ["O", 0.8526, 0.6952, 0.6216], ["O", 0.7876, 0.48, 0.7337], ["Sn", 0.4347, 0.1234, 0.7991], ["B", 0.5801, 0.9126, 0.953], ["O", 0.1413, 0.2979, 0.965], ["O", 0.7065, 0.8619, 0.8366], ["B", 0.2962, 0.7741, 0.7847], ["O", 0.0095, 0.0346, 0.9652], ["O", 0.8643, 0.2617, 0.6724], ["O", 0.8183, 0.0318, 0.7239], ["B", 0.2443, 0.9974, 0.9505], ["Sn", 0.0406, 0.2066, 0.7874], ["B", 0.7878, 0.7705, 0.9055], ["B", 0.4182, 0.2543, 0.7013], ["O", 0.8479, 0.1796, 0.7791], ["O", 0.2963, 0.6559, 0.9644], ["O", 0.9552, 0.4699, 0.8103], ["O", 0.1853, 0.8661, 0.9654], ["O", 0.7721, 0.014, 0.6638], ["O", 0.1281, 0.4378, 0.7823], ["Sn", 0.0969, 0.0309, 0.899], ["B", 0.0866, 0.5248, 0.7971], ["O", 0.2143, 0.5004, 0.7232], ["O", 0.2271, 0.1709, 0.8717], ["O", 0.7738, 0.6236, 0.6967], ["O", 0.3738, 0.4421, 0.7966], ["O", 0.3044, 0.2287, 0.7167], ["Sn", 0.7808, 0.2774, 0.8048], ["B", 0.92, 0.8791, 0.7784], ["O", 0.3606, 0.7223, 0.7637], ["O", 0.8367, 0.1769, 0.6243], ["O", 0.6893, 0.6588, 0.9224], ["O", 0.3861, 0.3743, 0.8447], ["B", 0.6851, 0.0125, 0.7291], ["O", 0.4308, 0.2796, 0.6723], ["B", 0.2649, 0.1735, 0.7467], ["O", 0.3151, 0.1292, 0.9654], ["B", 0.0708, 0.167, 0.9505], ["O", 0.5023, 0.5007, 0.6239], ["O", 0.3367, 0.1785, 0.6239], ["O", 0.8423, 0.201, 0.8456], ["B", 0.7781, 0.905, 0.8621], ["O", 0.8144, 0.1802, 0.9656], ["O", 0.0042, 0.511, 0.6251], ["B", 0.9698, 0.6736, 0.8622], ["B", 0.1112, 0.9575, 0.7207], ["O", 0.8104, 0.6644, 0.9652], ["O", 0.6415, 0.8415, 0.9664], ["O", 0.2686, 0.7644, 0.6812], ["B", 0.4191, 0.4779, 0.8241], ["O", 0.8943, 0.4886, 0.6882], ["O", 0.1925, 0.2553, 0.7574], ["O", 0.5492, 0.5294, 0.9634], ["O", 0.6687, 0.8433, 0.6248], ["B", 0.7285, 0.2259, 0.9519], ["B", 0.948, 0.4027, 0.6794], ["B", 0.6826, 0.6177, 0.9503], ["O", 0.5953, 0.1272, 0.8212], ["B", 0.9405, 0.8234, 0.6357], ["O", 0.3181, 0.4601, 0.6814], ["B", 0.1644, 0.604, 0.9503], ["B", 0.7177, 0.8779, 0.6523], ["O", 0.9937, 0.9686, 0.7118], ["Sn", 0.1711, 0.6681, 0.6457], ["O", 0.9448, 0.8036, 0.6646], ["O", 0.5394, 0.2572, 0.7147], ["O", 0.5042, 0.5182, 0.7422], ["O", 0.6421, 0.3346, 0.7873], ["O", 0.5746, 0.8811, 0.7384]]}, "definitions": "The barrier for holes is the channel's valence edge less the insulator's, and that for electrons is the insulator's conduction edge less the channel's. By our own rule, the glass's valence edge passes over one filled level for every 20 anions, which in oxides usually puts it 0.2 to 0.7 eV under the highest, and with nitrogen can put it further. Its conduction edge passes over up to as many empty levels that are spread over fewer than ten atoms.", "run_times": ["r²SCAN and HSE06 on the channel's crystal (8 atoms): 8 s on 16 vCPUs (Intel Xeon).", "melt, quench and vibrations of the glass with PET-MAD, 6 runs (130 atoms): 2,606 to 3,241 s each on 4 vCPUs (AMD EPYC).", "r²SCAN relaxation of the glass in the DFT code, 6 runs (130 atoms): 393 to 1,575 s each on 16 vCPUs (Intel Xeon).", "levels of the glass in the DFT code, once with HSE06 and twice with dielectric-dependent PBE0, 6 runs (130 atoms): 357 to 1,425 s each on 16 vCPUs (Intel Xeon).", "melt and quench of the insulator on the channel with PET-MAD, 10 runs (297 atoms): 639 to 1,884 s each on 16 vCPUs (AMD EPYC, Intel Xeon).", "r²SCAN relaxation of the stack in the DFT code, 10 runs (393 atoms): 293 to 904 s each on 16 vCPUs (Intel Xeon)."]}